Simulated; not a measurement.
{"formula": "La3FeC3", "space_group": "Cmcm", "property": "relaxed structure and formation energy", "method": {"name": "r²SCAN", "program": "dft", "known_error": "On magnetic metals in our tests, it missed measured formation enthalpies by 0.08 eV per atom and volumes by 2% on average. Its competing phases and elements may have used any of our builds. Put on one zero, their energies agreed within 0.13 meV per atom in nine of ten, but about one magnetic run in fifty ended in another state."}, "notes": ["The hull is built from a list of measured and predicted phases of these elements, in the same method. Most of those were relaxed by a learned potential and then loosely by DFT, which in a few left the potential's cell as it was.", "In our tests the cohesive energies of 22 transition metals missed by 0.4 eV per atom on average, and a compound carries its elements' errors in proportion.", "The states at the Fermi level are averaged over about 0.1 eV.", "A label such as La1 counts that element's sites, in the structure's order.", "The formation energy is relative to double hcp La, ferromagnetic bcc Fe and graphite.", "Our list of phases has no other structure of this formula, so none was compared.", "r²SCAN puts the magnetic metals Cr, Fe and Co too low in energy beside many of their compounds, so one that has been made can seem unstable, most of all where that element is among its competing phases. In our tests, the formation energies of CoSb, Co₂P, Zr₂Co, HfCo₂, FeGe, FeSi and Cr₃Si lay about 0.1 to 0.2 eV per atom above measured ones, but those of Pt's alloys with Cr or Fe (CrPt₃, FePt, FePt₃ and Fe₃Pt) lay about as far below.", "r²SCAN can give a metal moments that are too large, or that the real one lacks, and can choose the wrong order."], "values": {"formation_energy_eV_per_atom": -0.139, "energy_above_hull_meV_per_atom": 109, "cohesive_energy_eV_per_atom": 5.75, "band_gap_eV": 0.0, "states_at_fermi_level_per_eV_per_atom": 0.33, "unenhanced_sommerfeld_coefficient_mJ_per_K2_per_mol_of_atoms": 0.77, "density_g_per_cm3": 6.48, "volume_Å3_per_atom": 18.6, "magnetic_order": "antiferromagnetic", "kind_of_order_is_decided_in_this_method": true, "net_moment_μB_per_formula_unit": 0.0, "dimensions_of_bonding": 3, "is_polar": false, "nearest_neighbours_Å": {"Fe–C": 1.81, "La–C": 2.54}, "neighbours": {"La1": "5 C (1 at 2.54, 2 at 2.74 and 2 at 2.77 Å), 10 La at 3.38 to 3.79 Å and 2 Fe at 3.40 Å", "La2": "5 C (1 at 2.59, 1 at 2.75 and 3 at 2.78 Å), 3 Fe (1 at 3.19 and 2 at 3.42 Å) and 7 La at 3.38 to 3.81 Å", "Fe": "3 C (2 at 1.81 and 1 at 1.82 Å) and 8 La (2 at 3.19, 2 at 3.40 and 4 at 3.42 Å) [FeC₃ trigonal plane]", "C1": "1 Fe at 1.82 Å and 5 La (1 at 2.54, 2 at 2.59 and 2 at 2.77 Å)", "C2": "1 Fe at 1.81 Å and 5 La (1 at 2.74, 1 at 2.75 and 3 at 2.78 Å)"}, "lowest_mixture_of_other_formulas": [{"formula": "La7Fe4C9", "space_group": "C2/m", "share_of_atoms": 0.714, "formation_energy_eV_per_atom": -0.253, "structure_is_by_analogy": true}, {"formula": "La2C", "space_group": "R-3m", "share_of_atoms": 0.214, "formation_energy_eV_per_atom": -0.223, "structure_is_by_analogy": true}, {"formula": "LaC", "space_group": "P-1", "share_of_atoms": 0.071, "formation_energy_eV_per_atom": -0.287, "structure_is_from": "Alexandria"}], "energy_above_that_mixture_meV_per_atom": 109}, "structure": {"cell": {"a": 8.769, "b": 10.728, "c": 5.537}, "sites": [["La", "4c", 0, 0.1113, 0.25], ["La", "8g", 0.205, 0.3783, 0.25], ["Fe", "4c", 0, 0.7041, 0.25], ["C", "4c", 0, 0.8741, 0.25], ["C", "8g", 0.1892, 0.637, 0.25]], "relaxed_in": "r²SCAN", "before_relaxation": {"source": "a guess, made by putting other elements into a known structure and scaling its cell", "space_group": "Cmcm", "cell": {"a": 8.991, "b": 10.835, "c": 5.298}, "sites": [["La", "4c", 0, 0.1074, 0.25], ["La", "8g", 0.2135, 0.3801, 0.25], ["Fe", "4c", 0, 0.6932, 0.25], ["C", "4c", 0, 0.878, 0.25], ["C", "8g", 0.2068, 0.6257, 0.25]]}}, "notes_on_the_results": {"notes": ["DFT reaches this structure both by itself and after a learned potential has taken the relaxation's first steps. No distortion of lower symmetry was looked for, except any that an order of spins or orbitals brings, so the crystal may be unstable against one.", "Through its 5 C, La1 shares edges with 8 La, and corners with 4 La (La–C–La 76 to 174°) and 5 Fe. Through its 5 C, La2 shares edges with 7 La and 1 Fe, and corners with 6 La (La–C–La 76 to 178°) and 3 Fe. Through its 3 C, Fe shares edges with 2 La, and corners with 11 La."]}, "run_times": {"relaxation_and_ground_state": ["The learned potential PET-OMat, first guess at the structure, which DFT may not use (14 atoms): 8 s on 4 vCPUs (AMD EPYC).", "r²SCAN single point, 3 runs (14 atoms): from 16 s (180 k-points, light settings) to 19 s (48 k-points, spin-polarised) on 4 vCPUs (AMD EPYC), summing to 53 s.", "r²SCAN single point, 21 runs (spin-polarised): from 7 s (14 atoms, 192 k-points, light settings) to 45 s (28 atoms, 180 k-points) on 16 vCPUs (AMD EPYC), summing to 6.9 min.", "r²SCAN relaxation, 4 runs: from 13 s (14 atoms, 54 k-points, spin-polarised, 6 steps) to 39 s (28 atoms, 80 k-points, spin-polarised, 5 steps) on 16 vCPUs (AMD EPYC), summing to 93 s.", "r²SCAN single point with band energies (28 atoms, 180 k-points, bands at 120 k-points, spin-polarised): 1.9 min on 16 vCPUs (AMD EPYC).", "Together these used 2.8 vCPU-hours."]}}